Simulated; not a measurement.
{"formula": "AuSi", "space_group": "C2/m", "property": "plasma frequency and Fermi velocity", "method": {"name": "r²SCAN", "program": "The DFT code and BoltzTraP2 26.3.1", "known_error": "In our tests on 28 metals, its plasma frequencies missed the measured ones by 13% in the median and were mostly too high, most of all in the magnets Fe and FeSn, at 1.7 and 2.6 times the measured."}, "notes": ["BoltzTraP2 interpolated the bands from 777 irreducible k-points. The sums over the Fermi surface are at 300 K, without spin–orbit coupling. The plasma frequency is Drude's, unscreened. All electrons are taken to have one mean free path λ, which isn't calculated. Correlations that make electrons heavier are left out."], "caution": "The crystal's structure or ground state is in some doubt; see the notes after the results.", "values": {"plasma_frequency_eV": 4.58, "rms_fermi_velocity_1e5_m_per_s": 9.69, "resistivity_times_mean_free_path_1e-16_ohm_m2": 25.2, "lowest_plasma_frequency_eV": 3.18, "highest_plasma_frequency_eV": 5.81, "resistivity_times_mean_free_path_along_best_axis_1e-16_ohm_m2": 16.1, "resistivity_times_mean_free_path_along_worst_axis_1e-16_ohm_m2": 49.7}, "structure": {"cell": {"a": 5.242, "b": 8.757, "c": 3.855, "beta": 120.46}, "sites": [["Au", "4g", 0, 0.2089, 0], ["Si", "4i", 0.3501, 0, 0.1482]], "relaxed_in": "r²SCAN", "starting_structure": "a calculated one from the Alexandria database"}, "ground_state": {"method": "r²SCAN", "program": "dft", "energy_above_hull_meV_per_atom": 27, "magnetic_order": "none"}, "notes_on_the_results": {"notes": ["The plasma frequency is 5.81 eV along b, 4.38 at 5° from a and 3.18 at 5° from the normal to the ab plane, with a root mean square of 4.58. On their own k-mesh, these sums have 0.16 states per eV and atom at the Fermi level.", "The resistivity times λ is 16.1 × 10⁻¹⁶ Ω m² along b, 27.2 along a and 49.7 normal to the ab plane, with a harmonic mean of 25.2.", "The remaining notes are on the crystal's structure and ground state.", "Another structure of this formula, one from OQMD in space group Cmcm, lies 26 meV per atom below the crystal."]}, "run_times": {"this_property": ["r²SCAN single point with band energies, 2 runs (4 atoms, 640 k-points): 12 s (bands at 320 k-points) and 15 s (bands at 275 k-points) on 4 vCPUs.", "r²SCAN single point with band energies (4 atoms, 640 k-points, bands at 777 k-points): 8 s on 16 vCPUs (Intel Xeon).", "BoltzTraP2, band interpolation and Boltzmann transport, 2 runs (4 atoms): 4 s (2 bands, 275 irreducible k-points) and 6 s (3 bands, 777 irreducible k-points) on 4 vCPUs (AMD EPYC).", "Together these used 4.6 vCPU-minutes."]}}